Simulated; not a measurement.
{"formula": "Sc3RuPd2", "space_group": "P4/mmm", "property": "Bader charges", "method": {"name": "r²SCAN, with Bader's analysis of the density", "program": "our DFT code", "known_error": "In our tests on over 100 crystals, our DFT code's and VASP's mean charges of an element differed by 0.01 e in the median, and by about 0.3 e at most, in perchlorates, where our DFT code's match a calculation with all the electrons."}, "notes": ["Sites are numbered by element in the order of the structure's list, and are given only where an element's atoms differ by 0.05 e or more.", "A Bader charge is not an oxidation state: in a salt it's usually smaller, and in an alloy it also counts how the atoms share the space.", "Our own script averages the atoms' charges, and gives any maximum of the density on a bond between two like atoms of a non-metal or metalloid to those atoms.", "Electrons between the atoms, as in an electride, count as an atom's unless the density has a maximum there."], "structure": {"cell": {"a": 3.262, "c": 9.744}, "sites": [["Sc", "1a", 0, 0, 0], ["Sc", "2g", 0, 0, 0.3434], ["Ru", "1d", 0.5, 0.5, 0.5], ["Pd", "2h", 0.5, 0.5, 0.1659]], "relaxed_in": "r²SCAN", "starting_structure": "a calculated one from the Alexandria database"}, "values": {"mean_charges_e": {"Sc": 1.56, "Ru": -1.71, "Pd": -1.48}, "charges_of_unlike_sites_e": {"Sc1": 1.6, "Sc2": 1.54}, "mean_basin_volumes_Å3": {"Sc": 10.5, "Ru": 23.9, "Pd": 24.1}}, "ground_state": {"method": "r²SCAN", "program": "our DFT code", "energy_above_hull_meV_per_atom": 7, "magnetic_order": "none"}, "run_times": {"this_property": ["Our DFT code, r²SCAN single point with Bader charges (6 atoms, 864 k-points): 12 s on 4 vCPUs (AMD EPYC)."]}}